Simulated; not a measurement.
{"formula": "Sr4Zr3TiO12", "space_group": "P-1", "property": "dielectric response", "method": {"name": "r²SCAN perturbation theory, at 0 K", "program": "dft", "known_error": "In our tests against measurements, in r²SCAN, electronic permittivities under 5, in transition metals' compounds, were typically 10% off (4 crystals), and static ones over 40 were from 6 to 130% too high, the largest worst (8, mostly measured at room temperature)."}, "notes": ["The indices and the reflectance, at normal incidence, hold well below the gap and above the vibrations, and the polarisability is by Clausius and Mossotti's relation. A single permittivity is a mean over directions, and the single index and the reflectance follow from the mean electronic permittivity. The principal indices are listed lowest first, and the birefringence is their spread.", "Tensors have x along a and y in the plane of a and b, and a Born tensor is that of the atom at its site's listed position, with a row for each direction of the field. An element's sites are numbered in the structure's order.", "The listed frequencies are harmonic, at Γ and transverse, with each degenerate set given once. Stability away from Γ wasn't calculated.", "The remaining notes are on the crystal's structure and ground state.", "In a wide-gap oxide of Ti, V, Nb, Ta, Mo or W, the gap in r²SCAN is typically 0 to 15% below the measured edge of absorption, by our tests."], "structure": {"cell": {"a": 5.736, "b": 5.742, "c": 8.138, "alpha": 89.94, "beta": 89.97, "gamma": 89.94}, "sites": [["Sr", "2i", 0.0022, 0.4805, 0.7416], ["Sr", "2i", 0.4975, 0.9778, 0.7421], ["Zr", "1a", 0, 0, 0], ["Zr", "1b", 0, 0, 0.5], ["Zr", "1e", 0.5, 0.5, 0], ["Ti", "1h", 0.5, 0.5, 0.5], ["O", "2i", 0.0636, 0.9849, 0.2511], ["O", "2i", 0.2023, 0.7017, 0.9663], ["O", "2i", 0.2417, 0.7264, 0.5309], ["O", "2i", 0.2735, 0.241, 0.5287], ["O", "2i", 0.2985, 0.2022, 0.9694], ["O", "2i", 0.4424, 0.4916, 0.2592]], "relaxed_in": "r²SCAN", "starting_structure": "a calculated one from the Materials Project"}, "values": {"static_permittivity": 136, "electronic_permittivity": 4.54, "ionic_permittivity": 131, "refractive_index": 2.13, "principal_refractive_indices": [2.122, 2.133, 2.137], "birefringence": 0.015, "reflectance_below_the_gap": 0.13, "electronic_polarisability_Å3_per_formula_unit": 34.6, "static_permittivity_tensor": [[67.2, -7.9, 12.3], [-7.9, 104, -70], [12.3, -70, 237]], "electronic_permittivity_tensor": [[4.56, 0.01, 0.01], [0.01, 4.52, 0.03], [0.01, 0.03, 4.54]], "born_charges_e": [{"site": "Sr1", "mean": 2.48, "tensor": [[2.61, 0.13, 0.01], [0.13, 2.36, 0.04], [0.03, 0.04, 2.48]]}, {"site": "Sr2", "mean": 2.48, "tensor": [[2.43, -0.1, -0.01], [-0.12, 2.54, 0.05], [-0.02, 0.05, 2.48]]}, {"site": "Zr1", "mean": 5.95, "tensor": [[5.96, -0.39, -0.37], [0.34, 5.9, 0.02], [0.31, -0.05, 5.99]]}, {"site": "Zr2", "mean": 6.19, "tensor": [[6.4, -0.2, 0.36], [0.15, 6.33, 0.08], [-0.44, 0.14, 5.83]]}, {"site": "Zr3", "mean": 6.06, "tensor": [[5.91, 0.39, 0.47], [-0.31, 5.87, -0.01], [-0.26, -0.03, 6.39]]}, {"site": "Ti", "mean": 6.3, "tensor": [[6.35, 0.17, -0.35], [-0.09, 6.28, 0.11], [0.34, 0.11, 6.28]]}, {"site": "O1", "mean": -2.85, "tensor": [[-2.02, 0, -0.01], [-0.07, -1.86, 0.01], [0, -0.02, -4.66]]}, {"site": "O2", "mean": -2.83, "tensor": [[-3.24, 1.34, -0.04], [1.37, -3.24, -0.09], [-0.05, -0.09, -2.01]]}, {"site": "O3", "mean": -2.91, "tensor": [[-3.49, 1.53, 0.01], [1.54, -3.45, -0.02], [0.01, -0.01, -1.78]]}, {"site": "O4", "mean": -2.91, "tensor": [[-3.44, -1.52, 0.03], [-1.57, -3.5, 0.03], [0.06, 0.06, -1.78]]}, {"site": "O5", "mean": -2.83, "tensor": [[-3.23, -1.36, 0.03], [-1.39, -3.26, -0.1], [0.06, -0.09, -2.0]]}, {"site": "O6", "mean": -2.88, "tensor": [[-1.92, -0.01, -0.08], [0.05, -1.77, -0.01], [-0.06, -0.03, -4.96]]}], "infrared_active_frequencies_cm-1": [52, 82, 95, 102, 115, 117, 133, 139, 152, 174, 175, 187, 197, 211, 212, 233, 252, 254, 271, 283, 307, 336, 342, 343, 392, 405, 435, 472, 484, 491, 509, 523, 543], "permittivity_that_each_adds": [80.0, 4.89, 6.54, 1.98, 4.36, 6.62, 0.67, 3.24, 0.49, 7.95, 4.36, 2.3, 1.94, 1.43, 0.38, 0.19, 0.45, 0.56, 0.19, 0.26, 0.07, 0.11, 0.23, 0.39, 0.12, 0.06, 0.07, 0.03, 0.06, 0.03, 0.49, 0.43, 0.46], "other_optical_frequencies_cm-1": [73, 90, 107, 114, 129, 141, 152, 161, 167, 243, 273, 295, 320, 331, 397, 416, 418, 448, 487, 518, 575, 728, 766, 811], "highest_polar_longitudinal_frequency_cm-1": 732}, "ground_state": {"method": "r²SCAN", "program": "dft", "energy_above_hull_meV_per_atom": 14, "magnetic_order": "none"}, "notes_on_the_results": {"notes": ["Of the 131 that the ions add to the mean permittivity, 80.0 comes from the vibration at 52 cm⁻¹ (kinetic energy 44% O, 24% Zr, 19% Sr and 13% Ti). The polar vibrations' mean frequency, weighted by what each adds and taken over inverse squares, is 63 cm⁻¹.", "The lowest optical vibration's kinetic energy is 44% O, 24% Zr, 19% Sr and 13% Ti, and the highest one's 100% O.", "The structure's symmetry forbids piezoelectricity."]}, "run_times": {"this_property": ["r²SCAN DFPT Γ-point phonons, permittivity and Born charges with their ground state (20 atoms, 36 k-points, further k-points of its own for the field's response): 3.0 min on 4 vCPUs (Intel Xeon 6975P-C).", "r²SCAN DFPT Γ-point phonons with their ground state (20 atoms, 150 k-points): 2.1 min on 16 vCPUs (AMD EPYC).", "Together these used 46 vCPU-minutes."]}}